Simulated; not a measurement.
{"property": "core-level binding energies and their shifts (XPS)", "surface": "Si(100)-(2×1), with one OH and one H on each dimer, and every OH on the same side of the row", "species": "Hhfac (hexafluoroacetylacetone (enol)), after a reaction on the surface. 1 of its O is bonded to 1 Si of the surface; 1 of its C is bonded to 1 Si of the surface. It has gone into one of the slab's bonds. Within the adsorbate 1 O–H bond opened and 1 O–H bond formed. Within the slab 1 Si–Si bond opened.", "structure_from": "r²SCAN+rVV10 in our DFT code relaxed it, after a search with a learned potential. That search was for the whole adsorbate and met this product on the way, so other products may lie lower, and the barrier to it wasn't calculated. In that functional it lies at -1.58 eV from the clean slab and the free adsorbate.", "series": ["Core levels of the products of the adsorption of the β-diketones on Si(100)-(2×1), with one OH and one H on each dimer, and every OH on the same side of the row, changing the end groups", "Core levels of the products of the adsorption of Hhfac on the hydroxylated (100) faces of Si and Ge, changing the share of Ge", "Core levels of the products of the adsorption of Hhfac on Si(100), changing how the surface is ended"], "slab": "The slab was cut from the bulk crystal, with 7 atomic layers and an H-capped back. The lowest 2 layers and their H are held. The best arrangements from annealing with the learned potential PET-MAD-S were at most 0.01 eV lower in DFT. Here its cell has 56 Si, 26 H, 6 O, 5 C and 6 F in all, on 1.18 nm², which makes 0.85 of the added species per nm². The clean face is metastable, as a rearranged form of a slab of 84 atoms lies about 0.8 eV lower in r²SCAN+rVV10.", "definition": "A binding energy is the energy that takes one electron out of that atom's core shell, with the other electrons relaxed and the nuclei held, as in the main line of an X-ray photoelectron spectrum (XPS). It counts from the clean face's vacuum level, with the substrate's own lines held where they are on the clean face, as spectra are aligned in practice. A measured spectrum counts from the sample's Fermi level, and so lies several eV lower, so it's the distances between the lines here, the substrate's included, that compare with one. A shift is this line less the other, so that a positive one is a higher binding energy. Its initial-state part is the change in the depth of the shell's Kohn–Sham level without a hole, and its final-state part is the rest, which is negative where the hole is better screened. Satellites, multiplets and vibrations are left out.", "method": "Plane-wave PAW DFT in VASP 6.6.1, in r²SCAN, HSE06 and PBEsol, all on that one structure, with a cutoff of 450 eV, real-space projectors, Gaussian smearing of 0.05 eV, a shifted 2×2 mesh, and the Coulomb kernel cut off across the vacuum. The PAW files are Si_GW, H, O, C and F. Each energy is the difference of two self-consistent total energies, with and without the hole (ΔSCF). The hole is spherical and has no spin, and the rest of the core is frozen. The runs have no spin. The electron leaves the slab. Our own classical correction turns the thin slab, with a hole in every cell, into a thick solid with one hole. It treats the hole as a charge in a layered dielectric (after Komsa and Pasquarello, Phys. Rev. Lett. 110, 095505, 2013), whose permittivity is the slab's own answer to a field in r²SCAN. With a hole the bands' fillings are held, with few or no empty bands, so VASP's warnings of too few bands and of their order are expected. The energy is minimised until a step gains under 3 meV, or for at most 16 steps (twice, if those still gain over 30), in PBEsol from the ground state's orbitals, and then in each other functional from the last one's. That aims at the state which grows out of the ground state, though where the hole pulls an empty level down, electrons can drift into it. HSE06 took one point of that mesh, plus r²SCAN's change from there to the whole mesh. Charges are Bader's, from critic2, and count the hole's own. They're only a rough guide to a shift, since a hole makes its atom's basin swell, and the border between two atoms of one element moves easily. So a species' gain of Bader electrons overstates what the hole draws from the slab, most of all where its atom is bonded to the surface. A bond here is a distance within about 0.4 Å of the sum of two covalent radii.", "scale": "The calculation gives only differences, so each functional is made to match one measured line of each element, which no shift depends on: O 1s at 539.9 eV in H2O gas (as given by Ozaki et al., 2016); C 1s at 290.84 eV in CH4 gas (as given by Wang and Chong, 2025); F 1s at 694.31 eV in HF gas (as given by Beach, 1985); Si 2p3/2 at 107.1 eV in SiH4 gas (our estimate from the 107.3 eV that Ozaki et al., 2016 give for Si 2p, which we take for the doublet's centre).", "known_errors": "Our lab check was on bare and ended faces of Si, Ge, diamond and SiC, small organic molecules on Si and Ge, and bare III–V faces. r²SCAN missed 31 measured shifts between two lines of one element in one sample by 0.12 eV on average, or 25% of their mean size (HSE06 by 0.12 eV and PBEsol by 0.14 eV), and by 0.6 at most, and had the right sign in 24 of the 25 of 0.2 eV or more. It missed 6 distances between lines of unlike elements by 0.17 eV on average, or 0.06% (HSE06 by 0.16 eV and PBEsol by 0.24 eV), and by 0.3 at most. In a change of those from one species or surface to another it missed by 0.23 eV, or 25% of the changes' mean size. That met our own marks. It had no case like this one, with such a species on this sort of substrate, so these values' errors may be larger. On the molecules by which we chose the PAW files, r²SCAN's shifts differed on average from those of all-electron PySCF, whose whole core relaxes, by 0.03 eV for O (2%; 8 molecules; 0.05 eV in the final-state part alone), 0.05 eV for C (1%; 10 molecules; 0.03 eV in the final-state part alone), 0.03 eV for F (3%; 8 molecules; 0.01 eV in the final-state part alone) and 0.18 eV for Si (7%; 6 molecules; 0.11 eV in the final-state part alone). In tests on a few insulators and semiconductors, a line moved by 0.03 eV on average and 0.16 at most with the holes twice as far apart, at the same coverage (21 holes, in PBEsol); by 0.03 eV on average and 0.10 at most with a thicker slab (9 holes, in PBEsol); by 0.01 eV on average and 0.08 at most with a finer k-mesh (15 holes, in PBEsol); by 0.03 eV on average and 0.13 at most with a cutoff of 600 eV and exact projectors (9 holes, in r²SCAN). No shift of a surface species from a free molecule was checked against measurements, and such a one also has the error of the face's vacuum level. The lines are for this coverage, and include the field of the species in the other cells. In three PBEsol tests outside metals, a quarter of the coverage moved a line by 0.14 to 0.37 eV, or 14 to 27% of the species' change to the vacuum level. A line also depends on its structure: bonds 0.02 Å shorter moved one molecule's Hf 4f by 0.22 eV.", "substrate": {"about": "Its own lines are of a hole on one atom near the clean slab's middle, which is only 6 Å under its outermost atoms, moved by their initial-state shifts to the mean of that element's atoms there.", "binding_energy_eV": {"Si 2p3/2": {"r²SCAN": 103.57, "HSE06": 103.68, "PBEsol": 103.71}}, "standard_deviation_of_those_atoms'_levels_in_r²SCAN_eV": {"Si": 0.15}, "electronic_permittivity_in_the_slab's_middle_in_r²SCAN": 11.3, "change_of_the_vacuum_level_from_the_clean_face's_in_r²SCAN_eV": 0.73}, "lines": [{"line": "O 1s", "atom": "O1", "which_is": "O in C5H2F6O2, bonded to C, and to Si of the surface", "atoms_like_it_with_itself": 1, "bond_lengths_ang": {"C": [1.43], "surface Si": [1.67]}, "hydrogen_bonds": ["accepted from O, 1.80 Å from the H"], "height_over_the_clean_face's_outermost_heavy_atom_ang": -0.2, "binding_energy_eV": {"r²SCAN": 536.79, "HSE06": 536.76, "PBEsol": 536.82}, "shifts": [{"from": "free Hhfac's O bonded to C", "eV": {"HSE06": -2.15}, "initial-state_part_in_r²SCAN_eV": -0.41, "final-state_part_in_r²SCAN_eV": -1.71}], "in_r²SCAN": {"bader_charge_without_and_with_the_hole_e": [-1.39, -0.82], "species'_gain_of_bader_electrons_with_the_hole": 0.28, "correction_for_the_hole's_images_already_included_eV": 2.7}}, {"line": "C 1s", "atom": "C2", "which_is": "C in C5H2F6O2, bonded to O and 2 C, and to Si of the surface", "atoms_like_it_with_itself": 1, "bond_lengths_ang": {"O": [1.43], "C": [1.51, 1.54], "surface Si": [1.97]}, "height_over_the_clean_face's_outermost_heavy_atom_ang": 0.1, "binding_energy_eV": {"r²SCAN": 291.28, "HSE06": 291.42, "PBEsol": 291.27}, "shifts": [{"from": "free Hhfac's C bonded to O and 2 C (the one at 294.47 eV in r²SCAN, 1.23, 1.43 and 1.54 Å from its heavy neighbours)", "eV": {"r²SCAN": -3.19, "HSE06": -3.31, "PBEsol": -3.09}, "initial-state_part_in_r²SCAN_eV": -1.07}], "in_r²SCAN": {"bader_charge_without_and_with_the_hole_e": [0.01, -0.69], "species'_gain_of_bader_electrons_with_the_hole": 0.32, "correction_for_the_hole's_images_already_included_eV": 2.78}}, {"line": "F 1s", "atom": "F3", "which_is": "F in C5H2F6O2, bonded to C", "atoms_like_it_with_itself": 6, "bond_lengths_ang": {"C": [1.34]}, "height_over_the_clean_face's_outermost_heavy_atom_ang": 2.2, "binding_energy_eV": {"r²SCAN": 692.23, "HSE06": 692.23, "PBEsol": 692.18}, "shifts": [{"from": "free Hhfac's F bonded to C (the mean of 6 such atoms, at 694.49 eV in r²SCAN, which lie from 694.41 to 694.63)", "eV": {"r²SCAN": -2.25, "HSE06": -2.3, "PBEsol": -2.27}, "initial-state_part_in_r²SCAN_eV": -0.83, "final-state_part_in_r²SCAN_eV": -1.42}], "in_r²SCAN": {"bader_charge_without_and_with_the_hole_e": [-0.67, 0.06], "species'_gain_of_bader_electrons_with_the_hole": 0.19, "range_of_the_like_atoms'_initial-state_shifts_from_this_one_eV": [-0.08, 0.18], "correction_for_the_hole's_images_already_included_eV": 3.11}}, {"line": "O 1s", "atom": "O4", "which_is": "O in C5H2F6O2, bonded to H and C", "atoms_like_it_with_itself": 1, "bond_lengths_ang": {"H": [0.98], "C": [1.35]}, "hydrogen_bonds": ["accepted from O, 1.90 Å from the H", "donated to O, 1.80 Å from the H"], "height_over_the_clean_face's_outermost_heavy_atom_ang": 1.7, "binding_energy_eV": {"r²SCAN": 538.28, "HSE06": 538.26, "PBEsol": 538.24}, "shifts": [{"from": "free Hhfac's O bonded to H and C", "eV": {"r²SCAN": -2.16, "HSE06": -2.16, "PBEsol": -2.16}, "initial-state_part_in_r²SCAN_eV": -0.85, "final-state_part_in_r²SCAN_eV": -1.31}], "in_r²SCAN": {"bader_charge_without_and_with_the_hole_e": [-1.19, -0.74], "species'_gain_of_bader_electrons_with_the_hole": 0.19, "correction_for_the_hole's_images_already_included_eV": 3.03}}, {"line": "C 1s", "atom": "C5", "which_is": "C in C5H2F6O2, bonded to 3 F and C", "atoms_like_it_with_itself": 2, "bond_lengths_ang": {"F": [1.34, 1.34, 1.34], "C": [1.54]}, "height_over_the_clean_face's_outermost_heavy_atom_ang": 1.1, "doubt": "Its energy was slow to settle, probably as electrons drifted into a level that the hole pulls down. So every functional's value may include some or all of that transfer, and a measured line may be split, or lie higher. ", "binding_energy_eV": {"r²SCAN": 296.35, "HSE06": 296.6, "PBEsol": 296.13}, "shifts": [{"from": "free Hhfac's C bonded to 3 F and C (the one at 298.76 eV in r²SCAN, 1.32, 1.34, 1.35 and 1.54 Å from its heavy neighbours)", "eV": {"r²SCAN": -2.41, "HSE06": -2.45, "PBEsol": -2.42}, "initial-state_part_in_r²SCAN_eV": -0.66, "final-state_part_in_r²SCAN_eV": -1.75}], "in_r²SCAN": {"bader_charge_without_and_with_the_hole_e": [1.85, 0.89], "species'_gain_of_bader_electrons_with_the_hole": 0.22, "range_of_the_like_atoms'_initial-state_shifts_from_this_one_eV": [0.0, 0.06], "correction_for_the_hole's_images_already_included_eV": 2.94}}, {"line": "C 1s", "atom": "C6", "which_is": "C in C5H2F6O2, bonded to 2 C and O", "atoms_like_it_with_itself": 1, "bond_lengths_ang": {"C": [1.33, 1.51], "O": [1.35]}, "height_over_the_clean_face's_outermost_heavy_atom_ang": 1.6, "doubt": "Its energy was slow to settle, probably as electrons drifted into a level that the hole pulls down. So every functional's value may include some or all of that transfer, and a measured line may be split, or lie higher. ", "binding_energy_eV": {"r²SCAN": 291.3, "HSE06": 291.42, "PBEsol": 291.27}, "shifts": [{"from": "free Hhfac's C bonded to O and 2 C (the one at 294.33 eV in r²SCAN, 1.31, 1.36 and 1.52 Å from its heavy neighbours)", "eV": {"r²SCAN": -3.03, "HSE06": -3.06, "PBEsol": -2.99}, "initial-state_part_in_r²SCAN_eV": -1.4, "final-state_part_in_r²SCAN_eV": -1.63}], "in_r²SCAN": {"bader_charge_without_and_with_the_hole_e": [0.46, -0.56], "species'_gain_of_bader_electrons_with_the_hole": 0.24, "correction_for_the_hole's_images_already_included_eV": 2.98}}, {"line": "C 1s", "atom": "C7", "which_is": "C in C5H2F6O2, bonded to H and 2 C", "atoms_like_it_with_itself": 1, "bond_lengths_ang": {"H": [1.08], "C": [1.33, 1.51]}, "height_over_the_clean_face's_outermost_heavy_atom_ang": 0.9, "binding_energy_eV": {"r²SCAN": 289.35, "HSE06": 289.45, "PBEsol": 289.38}, "shifts": [{"from": "free Hhfac's C bonded to H and 2 C", "eV": {"r²SCAN": -2.44, "HSE06": -2.39, "PBEsol": -2.43}, "initial-state_part_in_r²SCAN_eV": -0.72, "final-state_part_in_r²SCAN_eV": -1.72}], "in_r²SCAN": {"bader_charge_without_and_with_the_hole_e": [0.05, -1.19], "species'_gain_of_bader_electrons_with_the_hole": 0.21, "correction_for_the_hole's_images_already_included_eV": 2.98}}, {"line": "Si 2p3/2", "atom": "Si8", "which_is": "surface Si bonded to O and 2 Si, and to O of the species", "atoms_like_it_with_itself": 1, "bond_lengths_ang": {"O": [1.65], "Si": [2.35, 2.37], "species O": [1.67]}, "height_over_the_clean_face's_outermost_heavy_atom_ang": -1.4, "binding_energy_eV": {"r²SCAN": 105.5, "HSE06": 105.6, "PBEsol": 105.44}, "shifts": [{"from": "the substrate's own line", "eV": {"r²SCAN": 1.93, "HSE06": 1.92, "PBEsol": 1.73}, "initial-state_part_in_r²SCAN_eV": 1.18, "final-state_part_in_r²SCAN_eV": 0.75}], "in_r²SCAN": {"bader_charge_without_and_with_the_hole_e": [1.63, 0.85], "correction_for_the_hole's_images_already_included_eV": 2.49}}, {"line": "Si 2p3/2", "atom": "Si9", "which_is": "surface Si bonded to H and 2 Si, and to C of the species", "atoms_like_it_with_itself": 1, "bond_lengths_ang": {"H": [1.49], "Si": [2.36, 2.36], "species C": [1.97]}, "height_over_the_clean_face's_outermost_heavy_atom_ang": -1.4, "binding_energy_eV": {"r²SCAN": 104.28, "HSE06": 104.39, "PBEsol": 104.31}, "shifts": [{"from": "the substrate's own line", "eV": {"r²SCAN": 0.71, "HSE06": 0.71, "PBEsol": 0.6}, "initial-state_part_in_r²SCAN_eV": 0.27, "final-state_part_in_r²SCAN_eV": 0.44}], "in_r²SCAN": {"bader_charge_without_and_with_the_hole_e": [1.17, -0.04], "correction_for_the_hole's_images_already_included_eV": 2.53}}], "agreement_of_the_functionals": {"shifts_whose_sign_they_agree_on": 9, "shifts_whose_sign_they_disagree_on": 0, "their_mean_span": "0.09 eV, or 4% of the shifts' mean size"}, "clean_face's_top_atoms'_binding_energies_in_r²SCAN_eV": ["O bonded to H and Si, 0.0 Å deep: 536.60", "Si bonded to O and 3 Si, 1.5 Å deep: 104.55", "Si bonded to H and 3 Si, 1.5 Å deep: 103.77", "Si bonded to 4 Si, 2.8 Å deep: 103.48"], "structure": {"about": "In Å, with z along the outward normal. The atoms with lines are numbered, and the rest of the species and the slab's nearest atoms follow.", "cell_ang": [[10.872, 0.0, 0.0], [0.0, 10.872, 0.0], [0.0, 0.0, 25.0]], "atoms": ["O1 0.00 0.00 0.00", "C2 1.09 -0.86 0.32", "F3 1.36 0.26 2.42", "O4 -1.44 -1.04 1.94", "C5 1.98 -0.02 1.26", "C6 -0.53 -2.03 1.84", "C7 0.60 -2.03 1.13", "Si8 -0.63 0.99 -1.20", "Si9 2.09 -1.62 -1.20", "F 3.13 -0.66 1.55", "F 2.30 1.16 0.71", "C -0.95 -3.21 2.68", "F -1.03 -2.87 3.97", "F -2.18 -3.64 2.31", "F -0.11 -4.24 2.57", "H 1.24 -2.90 1.19", "H -1.10 -0.30 1.40", "H 3.01 -2.57 -0.52", "O -1.57 2.03 -0.33", "H -2.93 -1.60 0.90", "H -2.50 1.83 -0.20", "Si -2.00 -0.36 -2.55", "Si 0.65 -2.95 -2.52", "Si 3.42 -0.18 -2.52", "Si 0.80 2.39 -2.46", "H 4.83 1.29 0.03", "H -0.82 -4.37 0.02", "O 2.24 3.93 0.20", "O -3.54 -1.84 0.18", "Si 4.35 1.64 -1.34", "Si 2.63 3.37 -1.31", "H 2.82 4.61 0.55", "Si -1.17 -3.88 -1.34"]}, "run_times": ["the ground state of a slab in VASP, in PBEsol and then r²SCAN, with its answer to a field (99 atoms): 668 s on 16 vCPUs (AMD EPYC).", "the ground state of a slab in VASP, in PBEsol and then r²SCAN and then HSE06 (99 atoms): 899 s on 16 vCPUs (AMD EPYC).", "a core hole of a slab in VASP, in PBEsol and then r²SCAN, 9 runs (99 atoms): 247 to 479 s each on 16 vCPUs (AMD EPYC, Intel Xeon).", "a core hole of a slab in VASP, in PBEsol and then r²SCAN and then HSE06, 9 runs (99 atoms): 363 to 888 s each on 16 vCPUs (AMD EPYC, Intel Xeon)."]}